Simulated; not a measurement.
{"formula": "Er2Ti2O5S2", "space_group": "I4/mmm", "property": "band gap", "method": {"name": "HSE06, without phonons or spin–orbit coupling", "program": "our DFT code", "known_error": "In our tests on six semiconductors with 4f electrons in the core, HSE06's gap was narrower than the measured one, mostly an edge of absorption, by 0.35 eV on average and by up to 0.6."}, "notes": ["Real 4f levels can lie within the gap, and absorb light below it.", "The remaining notes are on the crystal's structure and ground state.", "Er is calculated as trivalent, with its 4f electrons held in the core, so their moment and levels are left out. Its PAW file is pslibrary's, regenerated with an added f projector that was set by agreement with VASP."], "structure": {"cell": {"a": 3.746, "c": 22.816}, "sites": [["Er", "4e", 0, 0, 0.3334], ["Ti", "4e", 0, 0, 0.0789], ["O", "2a", 0, 0, 0], ["O", "8g", 0, 0.5, 0.1004], ["S", "4e", 0, 0, 0.2053]], "relaxed_in": "r²SCAN", "starting_structure": "a calculated one, made by putting other elements into a structure from the Materials Project or the Crystallography Open Database and relaxing it with the learned potential PET-OMat"}, "values": {"band_gap_eV": 1.82, "gap_type": "direct", "valence_top_at": "Γ", "conduction_bottom_at": "Γ", "least_direct_gap_eV": 1.82}, "measured": ["Measured: band gap 1.94 eV."], "ground_state": {"method": "r²SCAN", "program": "our DFT code", "energy_above_hull_meV_per_atom": 0, "band_gap_eV": 1.01, "magnetic_order_without_4f_moments": "none"}, "run_times": {"this_property": ["Our DFT code, HSE06 single point with band energies (11 atoms, 147 k-points, bands at 1 k-point): 2.9 min on 16 vCPUs (AMD EPYC)."]}}